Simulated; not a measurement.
{"formula": "NbPdSe5", "space_group": "Cmcm", "property": "band gap", "method": {"name": "HSE06, without phonons or spin–orbit coupling", "program": "dft", "known_error": "In our tests HSE06 closed several narrow gaps, of up to 0.3 eV, and an optical one of 0.75 eV. A zero can also be false where the real crystal has a lower symmetry."}, "notes": ["The calculation keeps the crystal's symmetry, so it could miss a gap that needs orbitals or charges to order, or atoms to pair."], "structure": {"cell": {"a": 3.486, "b": 12.677, "c": 14.263}, "sites": [["Pd", "4a", 0, 0, 0], ["Nb", "4c", 0, 0.4951, 0.25], ["Se", "4c", 0, 0.8402, 0.25], ["Se", "8f", 0, 0.1038, 0.1489], ["Se", "8f", 0, 0.391, 0.0826]], "relaxed_in": "r²SCAN+rVV10", "starting_structure": "a guess, made by putting other elements into a known structure and scaling its cell"}, "values": {"band_gap_eV": 0.0}, "ground_state": {"method": "r²SCAN+rVV10", "program": "dft", "energy_above_hull_meV_per_atom": 15, "band_gap_eV": 0.0, "magnetic_order": "none"}, "run_times": {"this_property": ["HSE06 single point with band energies (14 atoms, 54 k-points, bands at 13 k-points): 49 s on 16 vCPUs (AMD EPYC).", "HSE06 single point (14 atoms, 54 k-points): 33 s on 16 vCPUs (AMD EPYC).", "Together these used 22 vCPU-minutes."]}}